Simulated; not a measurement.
{"series": "The ions of WOₙCl2, in the gas", "what_changes": "the number of O ligands, n", "about": "These values are gathered from the members' own records, and the series may have further members that aren't given here. A pair of members is compared in the methods that have both. The methods disagree on it if two put it in opposite orders, each by more than any stated margin, and it's otherwise too close to tell if one is within that margin. Signs are counted likewise. A percentage is null where the mean size is within the margin. Agreement between methods doesn't show that they're right.", "quantities": [{"quantity": "the vertical ionisation energy, in eV", "methods_and_checks": ["Single points in PySCF, in a triple-zeta basis with diffuse functions (quadruple zeta for CCSD(T)), on ωB97X-D3(BJ) structures, with a shared spin–orbit shift and, unless the value is vertical, zero-point energy. A member may never have been made. The check that follows covers only the members that are marked as within it. On 24 measured vertical ionisation energies of transition metals' compounds (d⁰ and d¹⁰ halides and oxides, metallocenes and two carbonyls), ωB97M-V is off by a mean of 0.22 eV (2.3%), which passes the limit of 5% that was set beforehand, as do its trends."], "members": [{"member": "WCl2", "note": "The triplet of WCl2 lies too close to its quintet to be sure of its spin.", "ωB97M-V": 8.3, "PBE0-D3(BJ)": 8.29, "r²SCAN-D4": 8.16, "B2GP-PLYP-D3(BJ)": 8.17, "CCSD(T)": 8.21}, {"member": "WOCl2", "note": "The singlet of WOCl2 lies too close to its triplet to be sure of its spin.", "ωB97M-V": 9.09, "PBE0-D3(BJ)": 9.02, "r²SCAN-D4": 8.81, "B2GP-PLYP-D3(BJ)": 8.82, "CCSD(T)": 8.91}, {"member": "WO2Cl2", "note": "In the reference determinant of B2GP-PLYP-D3(BJ), WO2Cl2⁺ at the neutral's structure is a mixture of spins (⟨S²⟩ is 0.92, against 0.75 for a pure doublet), which makes B2GP-PLYP-D3(BJ) less sure.", "ωB97M-V": 11.79, "PBE0-D3(BJ)": 11.57, "r²SCAN-D4": 11.43, "B2GP-PLYP-D3(BJ)": 12.15, "CCSD(T)": 11.9}], "agreement": {"margin": 0.05, "all methods": {"on_each_member's_sign": {"agree": 3, "disagree": 0}, "on_each_pair's_order": {"agree": 3, "disagree": 0}}, "PBE0-D3(BJ) against ωB97M-V": {"on_each_member's_sign": {"agree": 3, "disagree": 0}, "on_each_pair's_order": {"agree": 3, "disagree": 0}, "mean_difference": -0.1, "mean_absolute_difference_as_percent_of_the_mean_size": 1.0, "mean_absolute_difference_in_changes_between_members_as_percent_of_their_mean_size": 6.0}, "r²SCAN-D4 against ωB97M-V": {"on_each_member's_sign": {"agree": 3, "disagree": 0}, "on_each_pair's_order": {"agree": 3, "disagree": 0}, "mean_difference": -0.26, "mean_absolute_difference_as_percent_of_the_mean_size": 2.7, "mean_absolute_difference_in_changes_between_members_as_percent_of_their_mean_size": 6.3}, "B2GP-PLYP-D3(BJ) against ωB97M-V": {"on_each_member's_sign": {"agree": 3, "disagree": 0}, "on_each_pair's_order": {"agree": 3, "disagree": 0}, "mean_difference": -0.0133, "mean_absolute_difference_as_percent_of_the_mean_size": 2.6, "mean_absolute_difference_in_changes_between_members_as_percent_of_their_mean_size": 18.1}, "CCSD(T) against ωB97M-V": {"on_each_member's_sign": {"agree": 3, "disagree": 0}, "on_each_pair's_order": {"agree": 3, "disagree": 0}, "mean_difference": -0.0533, "mean_absolute_difference_as_percent_of_the_mean_size": 1.3, "mean_absolute_difference_in_changes_between_members_as_percent_of_their_mean_size": 8.3}}}, {"quantity": "the adiabatic ionisation energy, in eV", "methods_and_checks": ["Single points in PySCF, in a triple-zeta basis with diffuse functions (quadruple zeta for CCSD(T)), on ωB97X-D3(BJ) structures, with a shared spin–orbit shift and, unless the value is vertical, zero-point energy. A member may never have been made. Each ion has the lowest form that any start reached. Other isomers weren't searched for, and may lie lower. The check that follows covers only the members that are marked as within it. On 23 measured adiabatic ionisation energies of transition metals' compounds (small oxides, carbonyls, Cp compounds and three monofluorides), ωB97M-V is off by a mean of 0.22 eV (2.9%), which passes the limit of 5% that was set beforehand, as do its trends."], "members": [{"member": "WCl2", "note": "The triplet of WCl2 lies too close to its quintet to be sure of its spin.", "ωB97M-V": 8.04, "PBE0-D3(BJ)": 8.02, "r²SCAN-D4": 7.92, "B2GP-PLYP-D3(BJ)": 7.91, "CCSD(T)": 7.98}, {"member": "WOCl2", "note": "The singlet of WOCl2 lies too close to its triplet to be sure of its spin.", "ωB97M-V": 8.79, "PBE0-D3(BJ)": 8.71, "r²SCAN-D4": 8.54, "B2GP-PLYP-D3(BJ)": 8.56, "CCSD(T)": 8.69}, {"member": "WO2Cl2", "ωB97M-V": 11.48, "PBE0-D3(BJ)": 11.31, "r²SCAN-D4": 11.22, "B2GP-PLYP-D3(BJ)": 11.71, "CCSD(T)": 11.6}], "agreement": {"margin": 0.05, "all methods": {"on_each_member's_sign": {"agree": 3, "disagree": 0}, "on_each_pair's_order": {"agree": 3, "disagree": 0}}, "PBE0-D3(BJ) against ωB97M-V": {"on_each_member's_sign": {"agree": 3, "disagree": 0}, "on_each_pair's_order": {"agree": 3, "disagree": 0}, "mean_difference": -0.09, "mean_absolute_difference_as_percent_of_the_mean_size": 1.0, "mean_absolute_difference_in_changes_between_members_as_percent_of_their_mean_size": 4.4}, "r²SCAN-D4 against ωB97M-V": {"on_each_member's_sign": {"agree": 3, "disagree": 0}, "on_each_pair's_order": {"agree": 3, "disagree": 0}, "mean_difference": -0.21, "mean_absolute_difference_as_percent_of_the_mean_size": 2.2, "mean_absolute_difference_in_changes_between_members_as_percent_of_their_mean_size": 4.1}, "B2GP-PLYP-D3(BJ) against ωB97M-V": {"on_each_member's_sign": {"agree": 3, "disagree": 0}, "on_each_pair's_order": {"agree": 3, "disagree": 0}, "mean_difference": -0.0433, "mean_absolute_difference_as_percent_of_the_mean_size": 2.1, "mean_absolute_difference_in_changes_between_members_as_percent_of_their_mean_size": 13.4}, "CCSD(T) against ωB97M-V": {"on_each_member's_sign": {"agree": 3, "disagree": 0}, "on_each_pair's_order": {"agree": 3, "disagree": 0}, "mean_difference": -0.0133, "mean_absolute_difference_as_percent_of_the_mean_size": 1.0, "mean_absolute_difference_in_changes_between_members_as_percent_of_their_mean_size": 6.4}}}, {"quantity": "the adiabatic electron affinity, in eV", "methods_and_checks": ["Single points in PySCF, in a triple-zeta basis with diffuse functions (quadruple zeta for CCSD(T)), on ωB97X-D3(BJ) structures, with a shared spin–orbit shift and, unless the value is vertical, zero-point energy. A member may never have been made. Each ion has the lowest form that any start reached. Other isomers weren't searched for, and may lie lower. The check that follows covers only the members that are marked as within it. On 36 measured adiabatic electron affinities of transition metals' compounds (mostly oxides and carbonyls, with only two halides), ωB97M-V is off by a mean of 0.20 eV (9.8%), which passes the limit of 12% that was set beforehand, as do its trends."], "members": [{"member": "WCl2", "note": "The methods disagree on the spin of WCl2⁻: the sextet is lower in PBE0-D3(BJ) and r²SCAN-D4, by up to 0.41 eV. The relaxed WCl2⁻ is taken as the quartet in every method. The triplet of WCl2 lies too close to its quintet to be sure of its spin.", "ωB97M-V": 2.15, "PBE0-D3(BJ)": 1.78, "r²SCAN-D4": 1.65, "B2GP-PLYP-D3(BJ)": 2.03, "CCSD(T)": 2.07}, {"member": "WOCl2", "note": "The singlet of WOCl2 lies too close to its triplet to be sure of its spin.", "ωB97M-V": 2.02, "PBE0-D3(BJ)": 1.84, "r²SCAN-D4": 1.82, "B2GP-PLYP-D3(BJ)": 1.98, "CCSD(T)": 2.05}, {"member": "WO2Cl2", "ωB97M-V": 2.31, "PBE0-D3(BJ)": 2.14, "r²SCAN-D4": 2.01, "B2GP-PLYP-D3(BJ)": 1.99, "CCSD(T)": 2.15}], "agreement": {"margin": 0.05, "all methods": {"on_each_member's_sign": {"agree": 3, "disagree": 0}, "on_each_pair's_order": {"agree": 0, "disagree": 1, "too_close_to_tell": 2}}, "PBE0-D3(BJ) against ωB97M-V": {"on_each_member's_sign": {"agree": 3, "disagree": 0}, "on_each_pair's_order": {"agree": 2, "disagree": 1}, "mean_difference": -0.24, "mean_absolute_difference_as_percent_of_the_mean_size": 11.1, "mean_absolute_difference_in_changes_between_members_as_percent_of_their_mean_size": 69.0}, "r²SCAN-D4 against ωB97M-V": {"on_each_member's_sign": {"agree": 3, "disagree": 0}, "on_each_pair's_order": {"agree": 2, "disagree": 1}, "mean_difference": -0.333, "mean_absolute_difference_as_percent_of_the_mean_size": 15.4, "mean_absolute_difference_in_changes_between_members_as_percent_of_their_mean_size": 103.4}, "B2GP-PLYP-D3(BJ) against ωB97M-V": {"on_each_member's_sign": {"agree": 3, "disagree": 0}, "on_each_pair's_order": {"agree": 0, "disagree": 0, "too_close_to_tell": 3}, "mean_difference": -0.16, "mean_absolute_difference_as_percent_of_the_mean_size": 7.4, "mean_absolute_difference_in_changes_between_members_as_percent_of_their_mean_size": 96.6}, "CCSD(T) against ωB97M-V": {"on_each_member's_sign": {"agree": 3, "disagree": 0}, "on_each_pair's_order": {"agree": 2, "disagree": 0, "too_close_to_tell": 1}, "mean_difference": -0.07, "mean_absolute_difference_as_percent_of_the_mean_size": 4.2, "mean_absolute_difference_in_changes_between_members_as_percent_of_their_mean_size": 65.5}}}, {"quantity": "the peak of the total cross section for ionisation by electrons, in Å²", "methods_and_checks": ["The binary-encounter-Bethe (BEB) model, on PySCF's Hartree–Fock orbitals with its threshold moved to DFT's ionisation energy, or on G₀W₀'s levels from ωB97X-D3(BJ). Both have core potentials beyond Ne. On 1 measured peak cross section of a transition metal's compound, BEB on Hartree–Fock's levels is off by 0.30 Å² (2.0%), but that is too few to judge."], "members": [{"member": "WCl2", "note": "The triplet of WCl2 lies too close to its quintet to be sure of its spin.", "BEB on Hartree–Fock's levels": 11.3, "BEB on G₀W₀'s levels": 13.0}, {"member": "WOCl2", "note": "The singlet of WOCl2 lies too close to its triplet to be sure of its spin.", "BEB on Hartree–Fock's levels": 11.1, "BEB on G₀W₀'s levels": 12.9}, {"member": "WO2Cl2", "BEB on Hartree–Fock's levels": 11.4, "BEB on G₀W₀'s levels": 13.3}], "agreement": {"BEB on G₀W₀'s levels against BEB on Hartree–Fock's levels": {"on_each_member's_sign": {"agree": 3, "disagree": 0}, "on_each_pair's_order": {"agree": 3, "disagree": 0}, "mean_difference": 1.8, "mean_absolute_difference_as_percent_of_the_mean_size": 16.0, "mean_absolute_difference_in_changes_between_members_as_percent_of_their_mean_size": 66.7}}}, {"quantity": "the mean static electronic polarisability, in Å³", "methods_and_checks": ["ωB97M-V without its VV10 term, in PySCF, with all electrons in x2c-TZVPPall and diffuse functions. The polarisability is the electronic part alone, from the dipole in small static fields. The check that follows covers only the members that are marked as within it. On 16 measured polarisabilities (of hydrides, halides, three metallocenes and OsO4), ωB97M-V is off by a mean of 0.31 Å³ (3.6%), which passes the limit of 6% that was set beforehand, as do its trends."], "members": [{"member": "WCl2", "note": "The triplet of WCl2 lies too close to its quintet to be sure of its spin.", "ωB97M-V": 10.9}, {"member": "WOCl2", "note": "The singlet of WOCl2 lies too close to its triplet to be sure of its spin.", "ωB97M-V": 10.5}, {"member": "WO2Cl2", "ωB97M-V": 10.4}]}]}